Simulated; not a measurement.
{"formula": "WAl4", "space_group": "Cm", "property": "the formation energy and the cohesive energy", "method": {"name": "the RPA on formation and cohesion, starting from the crystal as relaxed in r²SCAN", "program": "VASP 6.6.1", "as_run": ["VASP calculated the energy by the RPA, with exact exchange, on r²SCAN's orbitals, for the structure that r²SCAN relaxed, and moved no atom."], "by_quantity": ["formation energy, cohesive energy: RPA"], "in_general": "Exact exchange plus correlation in the random-phase approximation (RPA), on r²SCAN's orbitals, for the relaxed crystal, its elements and most free atoms, without vibrations. It takes metals and magnets. In our tests it missed 41 measured formation enthalpies by 0.05 eV per atom on average, and r²SCAN by 0.07. Twelve light insulators' cohesive energies were 0.1 to 0.4 eV per atom below the measurements in Goldzak et al. (2022). VASP gives the exchange and correlation energies. In a second check, our DFT code repeats them for the crystal and most elements, but no free atom. Our own scripts combine and extrapolate runs with several cutoffs, k-meshes, boxes and frozen cores.", "caveats": ["The error is judged from the changes with the k-mesh and from tests against a second program. The cohesive energy's error also has an allowance for the free atoms, which is largest, and partly a guess, for an open d shell. Both errors leave out the RPA's own error.", "The RPA's orbitals, r²SCAN's and not PBEsol's, were chosen here partly because they matched measured energies and volumes slightly better, in tests that may have included this crystal."]}, "notes": ["VASP calculated the energy by the RPA, with exact exchange, on r²SCAN's orbitals, for the structure that r²SCAN relaxed, and moved no atom.", "The exact exchange has a correction for the frozen outer core of Al, from separate runs with and without those shells in the valence.", "The error is judged from the changes with the k-mesh and from tests against a second program. The cohesive energy's error also has an allowance for the free atoms, which is largest, and partly a guess, for an open d shell. Both errors leave out the RPA's own error. The calculations went as far as 27 k-points for WAl₄, with reduced cutoffs on the finest mesh."], "values": {"formation_energy_by_the_RPA_in_eV_per_atom": -0.18, "cohesive_energy_by_the_RPA_in_eV_per_atom": 4.44}, "structure": {"cell": {"a": 5.242, "b": 17.69, "c": 5.201, "beta": 99.76}, "sites": [["W", "2a", 0, 0, 0], ["W", "4b", 0.1609, 0.3634, 0.6634], ["Al", "2a", 0.4862, 0, 0.8404], ["Al", "2a", 0.8431, 0, 0.4791], ["Al", "4b", 0.1749, 0.1181, 0.7762], ["Al", "4b", 0.2986, 0.2341, 0.4129], ["Al", "4b", 0.3165, 0.3753, 0.1872], ["Al", "4b", 0.3359, 0.0769, 0.3029], ["Al", "4b", 0.4671, 0.2496, 0.9212]], "relaxed_in": "r²SCAN", "starting_structure": "a calculated one from the Materials Project"}, "notes_on_the_results": {"notes": ["Formation energy by the RPA: −0.18 ± 0.03 eV per atom, from bcc W (space group Im-3m) and fcc Al (space group Fm-3m), whose energies were found beforehand. Solid W and Al are as r²SCAN+rVV10 relaxed them.", "r²SCAN itself gives a formation energy of −0.154 eV per atom.", "Cohesive energy by the RPA: 4.44 ± 0.05 eV per atom, from free atoms, without zero-point motion. For comparison, it gives 8.43 for bcc W and 3.22 for fcc Al, in eV per atom.", "r²SCAN itself gives a cohesive energy of 4.62 eV per atom. On the same structure as the RPA, exact exchange alone gives 1.9 eV per atom. All of these leave out spin–orbit coupling, which lowers a free atom of W, whose shell is open. That alone would make a measured cohesive energy lower, by up to about 0.07 eV per atom."], "on_the_method": {"uncertainty_of_the_calculation": {"formation energy": "0.03 eV per atom", "cohesive energy": "0.05 eV per atom"}}}, "run_times": {"this_calculation": ["Choice of k-meshes: 1 s on 4 vCPUs (Intel Xeon).", "VASP, r²SCAN ground state (15 atoms, 12×12×12 k-mesh): 19 min on 16 vCPUs (AMD EPYC).", "VASP, RPA@r²SCAN total energy with its ground state (15 atoms, 2×2×2 k-mesh, 400 eV cutoff, all bands, 267 eV response cutoff): 75 min on 32 vCPUs (AMD EPYC).", "VASP, EXX@r²SCAN energy with its ground state, 2 runs (15 atoms, 6 k-points): 45 s to 19 min each on 16 vCPUs (Intel Xeon).", "VASP, RPA@r²SCAN total energy at reduced cutoffs with its ground state, 3 runs (15 atoms, 320 eV cutoff, bands to 220 eV, 150 eV response cutoff): from 12 min (12 k-points) to 43 min (3×3×3 k-mesh) on 32 vCPUs, summing to 82 min.", "Together these used 94 vCPU-hours."]}}